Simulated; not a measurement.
{"formula": "Rb3Bi3USe8", "space_group": "R-3m", "property": "magnetic ground state among collinear orders", "method": {"name": "r²SCAN+rVV10", "program": "dft", "known_error": "On compounds of Ce, Yb and the actinides in our tests, it told rightly whether a magnet has a net moment or is an antiferromagnet in 29 of 41, and gave moments to 30 of 43 that have no magnetic order. Its competing phases and elements may have used any of our builds. Put on one zero, their energies agreed within 0.13 meV per atom in nine of ten, but about one magnetic run in fifty ended in another state."}, "notes": ["The moments are spins alone, and a site's is that within a sphere whose radius is about 0.4 of its atom's shortest bond.", "A label such as Se2 counts that element's sites, in the structure's order.", "The values with spin–orbit coupling rest on a further run, with no atom moved and the spins started along c. All the others leave it out. A small change in an actinide's spin doesn't show that the coupling matters little.", "A partly filled 5f shell has several states in r²SCAN, and a calculation can end in one that is up to 0.1 eV per atom above the lowest, with another gap and another ranking of the magnetic orders.", "The moments on uranium are the spins alone, without the orbital moment, which opposes the spin and is usually as large or larger. The real moments on uranium, and their order, may be quite different, or they may vanish.", "The fillings of the 5f orbitals in these states weren't compared, so some of the difference between them may not be a coupling of the spins.", "r²SCAN puts the filled 5f levels of uranium too high and the empty ones too low, so the real gap may be much wider than r²SCAN's.", "The ground state's band edges weren't searched for again with spin–orbit coupling, so its gap with that may be too wide. The ground state's two gaps alone don't show whether spin–orbit coupling has inverted the bands.", "With spin–orbit coupling a gap in r²SCAN+rVV10 is usually too narrow, unless the bands are inverted, so it needn't be nearer the real one than the gap without."], "caution": "Some of these results are doubtful; see the notes after them.", "structure": {"cell": {"a": 8.468, "c": 24.206}, "sites": [["Rb", "9d", 0.5, 0, 0.5], ["Bi", "9e", 0.5, 0, 0], ["U", "3a", 0, 0, 0], ["Se", "6c", 0, 0, 0.265], ["Se", "18h", 0.1621, 0.8379, 0.0659]], "relaxed_in": "r²SCAN+rVV10", "starting_structure": "a calculated one from the Alexandria database"}, "values": {"magnetic_order": "antiferromagnetic", "kind_of_order_is_decided_in_this_method": true, "net_moment_μB_per_formula_unit": 0.0, "site_moments_μB": {"U": [2.01, -2.01], "Se2": [0.03, -0.03]}, "with_spin_orbit": {"sizes_of_spin_moments_μB": {"U": 1.83}}, "without_it_on_the_same_k_points": {"sizes_of_spin_moments_μB": {"U": 2.01}}, "list_of_orders": [{"order": "the ground state's order (spins opposed in 2/3 of the U–U pairs at 8.48 Å and 2/3 at 9.43 Å)", "energy_meV_per_magnetic_atom": -250}, {"order": "spins opposed in 2/3 of the U–U pairs at 8.48 Å and 1/3 at 9.43 Å", "energy_meV_per_magnetic_atom": -250}, {"order": "spins opposed in none of the U–U pairs at 8.48 Å and all at 9.43 Å", "energy_meV_per_magnetic_atom": -206}, {"order": "parallel spins", "energy_meV_per_magnetic_atom": 0}]}, "ground_state": {"method": "r²SCAN+rVV10", "program": "dft", "energy_above_hull_meV_per_atom": 4}, "notes_on_the_results": {"notes": ["By their coarse meshes of k-points, the list's energies can be several meV off.", "Spins are opposed in 2/3 of the U–U pairs at 8.47 Å and in 2/3 at 9.43 Å. The spins form alternating (012) layers, 6.3 Å apart. With its spins parallel, the net moment is 2.00 μB per formula unit, which counts the spin outside the spheres too.", "This is the lowest state found from five collinear starts. The list's distances and energies, per U, are from rougher runs with fewer k-points, on the structure relaxed from parallel spins. With the two compared states relaxed and with the full k-points, this state lies 46 meV per U below parallel spins. The list leaves out the state without moments, which lies at +1146.", "In its magnetic order, a distortion strains the crystal by up to 0.3%, which is averaged out in the structure that is given.", "The list's differences are far larger than the final runs', so its states probably have other fillings of the orbitals, and those differences aren't couplings of the spins."]}}